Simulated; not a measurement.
{"title": "The residual resistivity of Cu (fcc) with P on sites of Cu, 5.8 for each 100 of all its sites", "composition, at.%": {"Cu": 94.2, "P": 5.8}, "the perfect crystal": "Cu (fcc), Fm-3m (225)", "series": ["The residual resistivity of Cu (fcc) with P on sites of Cu", "The residual resistivity of Cu (fcc) with defects, about 6 for each 100 of all the crystal's sites", "The residual resistivity of metals with P on sites of the host, about 6 for each 100 of all the crystal's sites"], "method": "The Kubo–Greenwood formula, summed by our own script on the levels and velocities of plane-wave PAW DFT in VASP 6.6.1, in r²SCAN, PBEsol and LDA, all on structures that PBEsol relaxed at 400 eV on 2×2×2 k-points. Each method has one self-consistent run on each cell, on 8 other inequivalent k-points, at 400 eV, with a Gaussian smearing of 0.1 eV and the PBE PAW datasets P and Cu. The runs have no spin, and no moments were tried. A periodic cell conducts perfectly by itself, so each one's conductivity, as a mean over directions, was summed with an added scattering rate η of 0.1 to 0.5 eV (a Lorentzian's half width), and fitted to 1/(ρ + aη) + cη. The result is the cells' mean ρ, and the extrapolation is our own. The atoms are at rest, so it leaves out phonons, as well as grain boundaries, surfaces, spin–orbit coupling and localisation beyond the cell.", "structures found by": "Three supercells of different shapes each had 208 Cu sites. In each, 12 random Cu atoms were replaced by P. Each cell was shaken and relaxed on the learned potential PET-MAD, and PBEsol then relaxed its atoms and its cell. The disorder is frozen in, and wasn't annealed. We didn't calculate whether the crystal would hold so much, or would hold it in this form, so a real film may instead have other defects, clusters or a second phase.", "our tests": "We compared about 680 of our results with about 3 defects for each 100 sites, in PBEsol, with the dilute limit by another method and program, which they needn't match exactly. In hosts with ample carriers, about 530 defects with no spin gave a median of 0.99 times that limit, with four fifths between 0.78 and 1.22 times, and all between 0.3 and 2.5. Another 70 weak scatterers, whose limit is under 5 µΩ·cm, gave 0.8 to 2.3 times, and 34 that were run with spin 0.2 to 1.9. In semimetals and other hosts with few carriers, 46 gave 0.1 to 3.3 times. That leaves out the cases that we call unresolved and ten whose guests lay in another place, and no larger amount was compared. The functionals share these errors, so their spread is no bound on them.", "lab check": "This method narrowly passed its lab check on crystals. r²SCAN (or PBEsol, for three with moments) was off by a factor of 1.32 on average, where our limit for passing is 1.35, against the measured residual resistivities of 21 crystals with 2 to 26% of vacancies or solutes. It gave 0.6 to 1.3 times the measured value, but 3.5 times for one nitride whose perfect crystal is unstable. It put in the right order all ten pairs that differ only in amount, and whose measured values differ by over 20%. None had interstitials or exchanged atoms, and none was of NiAl, TiN, Ru, Mo, Rh or Ir.", "results": {"r²SCAN": {"the residual resistivity, in µΩ·cm": 33.7, "the same from each cell alone, µΩ·cm": [32.3, 36.8, 32.2], "the same from η of 0.2 to 0.6 eV, µΩ·cm": 34.9, "the same for the perfect crystal, which should give zero, µΩ·cm": 0.0, "states at the Fermi level, per eV and atom": 0.29, "the perfect crystal's states there": 0.29}, "PBEsol": {"the residual resistivity, in µΩ·cm": 32.1, "the same from each cell alone, µΩ·cm": [31.1, 34.7, 30.5], "the same from η of 0.2 to 0.6 eV, µΩ·cm": 33.1, "the same for the perfect crystal, which should give zero, µΩ·cm": 0.0, "states at the Fermi level, per eV and atom": 0.3, "the perfect crystal's states there": 0.31}, "LDA": {"the residual resistivity, in µΩ·cm": 32.0, "the same from each cell alone, µΩ·cm": [31.1, 34.6, 30.4], "the same from η of 0.2 to 0.6 eV, µΩ·cm": 33.0, "the same for the perfect crystal, which should give zero, µΩ·cm": 0.0, "states at the Fermi level, per eV and atom": 0.3, "the perfect crystal's states there": 0.31}}, "the methods' range, as % of their mean": 5, "the resistivity over the number of defects for each 100 of all the sites, µΩ·cm": {"r²SCAN": 5.8, "PBEsol": 5.6, "LDA": 5.5}, "each element's rough share of the states at the Fermi level within the atoms' spheres, in r²SCAN, %": {"Cu": 95, "P": 5}, "the relaxed cells, in PBEsol": {"density, g/cm³": 9.01, "the perfect crystal's density, g/cm³": 9.37, "swelling over the perfect crystal with as many sites, % by volume (unsure by 0.5 points or more)": 0.9, "the largest principal strain of any cell against the perfect crystal, at equal volumes, % (unsure by up to 2 points)": 0.3, "rms move of the atoms from their sites, Å": 0.05, "shortest and typical distance from an atom of the first element to the nearest of the second, Å": {"P–P": [2.91, 3.4], "P–Cu": [2.32, 2.42], "Cu–Cu": [2.45, 2.5]}}, "the first cell": {"vectors, Å": [[3.581, -8.926, 8.922], [3.549, -7.127, -10.68], [12.519, 5.367, 0.017]], "atoms, Å": [["P", 16.06, -10.68, -1.73], ["P", 8.91, -7.14, -5.32], ["P", 10.55, -10.59, -0.21], ["P", 14.33, -7.09, 0.03], ["P", 12.78, -10.54, 1.91], ["P", 7.01, -3.83, -6.98], ["P", 5.33, -8.91, -3.55], ["P", 14.3, 0.03, -3.57], ["P", 14.31, 0.0, 0.07], ["P", 7.12, -1.76, -1.78], ["P", 6.98, -3.58, 3.45], ["P", 9.15, -3.57, 5.52], ["Cu", 16.06, -3.56, -8.9], ["Cu", 16.07, -5.34, -7.1], ["Cu", 16.07, -7.13, -5.32], ["Cu", 14.33, -10.69, -3.46], ["Cu", 16.08, -8.9, -3.51], ["Cu", 17.86, -7.15, -3.53], ["Cu", 14.24, -12.49, -1.69], ["Cu", 17.87, -8.9, -1.74], ["Cu", 10.66, -5.32, -8.86], ["Cu", 12.51, -3.55, -8.89], ["Cu", 14.29, -1.77, -8.9], ["Cu", 8.89, -8.89, -7.09], ["Cu", 10.69, -7.11, -7.08], ["Cu", 12.5, -5.33, -7.11], ["Cu", 14.28, -3.55, -7.1], ["Cu", 8.89, -10.73, -5.35], ["Cu", 10.75, -8.99, -5.37], ["Cu", 12.52, -7.11, -5.35], ["Cu", 14.29, -5.34, -5.33], ["Cu", 16.06, -3.56, -5.31], ["Cu", 8.92, -12.49, -3.57], ["Cu", 10.72, -10.7, -3.57], ["Cu", 12.52, -8.9, -3.54], ["Cu", 14.3, -7.11, -3.56], ["Cu", 16.08, -5.34, -3.53], ["Cu", 8.93, -14.26, -1.77], ["Cu", 10.7, -12.47, -1.77], ["Cu", 12.47, -10.69, -1.71], ["Cu", 14.29, -8.88, -1.73], ["Cu", 16.09, -7.08, -1.75], ["Cu", 14.33, -10.71, 0.05], ["Cu", 16.1, -8.89, 0.02], ["Cu", 17.91, -7.11, 0.02], ["Cu", 5.33, -7.13, -8.9], ["Cu", 7.11, -5.36, -8.87], ["Cu", 8.78, -3.43, -8.74], ["Cu", 5.31, -8.92, -7.15], ["Cu", 7.1, -7.17, -7.1], ["Cu", 8.9, -5.37, -7.08], ["Cu", 10.73, -3.55, -7.1], ["Cu", 12.54, -1.75, -7.07], ["Cu", 14.3, 0.03, -7.13], ["Cu", 5.33, -10.7, -5.32], ["Cu", 7.09, -8.93, -5.33], ["Cu", 10.72, -5.32, -5.33], ["Cu", 12.51, -3.56, -5.31], ["Cu", 14.3, -1.78, -5.3], ["Cu", 7.13, -10.7, -3.57], ["Cu", 8.95, -8.91, -3.6], ["Cu", 10.71, -7.14, -3.59], ["Cu", 12.49, -5.36, -3.54], ["Cu", 14.26, -3.59, -3.52], ["Cu", 7.14, -12.49, -1.78], ["Cu", 8.88, -10.69, -1.82], ["Cu", 10.72, -8.87, -1.79], ["Cu", 12.5, -7.12, -1.76], ["Cu", 14.29, -5.35, -1.75], ["Cu", 16.08, -3.56, -1.75], ["Cu", 7.14, -14.27, 0.01], ["Cu", 8.92, -12.5, 0.01], ["Cu", 12.53, -8.9, 0.03], ["Cu", 16.11, -5.32, 0.03], ["Cu", 14.37, -8.84, 1.82], ["Cu", 16.12, -7.1, 1.81], ["Cu", 3.53, -7.14, -7.13], ["Cu", 5.28, -5.39, -7.09], ["Cu", 5.28, -7.15, -5.31], ["Cu", 7.14, -5.39, -5.28], ["Cu", 8.93, -3.53, -5.34], ["Cu", 10.76, -1.75, -5.27], ["Cu", 12.54, 0.04, -5.3], ["Cu", 7.14, -7.15, -3.55], ["Cu", 8.94, -5.34, -3.55], ["Cu", 10.72, -3.55, -3.54], ["Cu", 12.52, -1.76, -3.52], ["Cu", 5.36, -10.69, -1.78], ["Cu", 7.13, -8.9, -1.78], ["Cu", 8.93, -7.13, -1.76], ["Cu", 10.72, -5.36, -1.77], ["Cu", 12.5, -3.56, -1.75], ["Cu", 14.29, -1.77, -1.75], ["Cu", 7.12, -10.7, 0.01], ["Cu", 8.91, -8.9, 0.02], ["Cu", 10.7, -7.1, 0.03], ["Cu", 12.5, -5.34, 0.02], ["Cu", 14.3, -3.56, 0.03], ["Cu", 7.13, -12.48, 1.8], ["Cu", 8.98, -10.74, 1.76], ["Cu", 10.76, -8.94, 1.76], ["Cu", 12.52, -7.1, 1.8], ["Cu", 14.31, -5.35, 1.8], ["Cu", 16.09, -3.55, 1.81], ["Cu", 12.51, -8.89, 3.6], ["Cu", 14.32, -7.11, 3.64], ["Cu", 16.09, -5.34, 3.6], ["Cu", 3.53, -5.35, -5.32], ["Cu", 5.34, -3.55, -5.31], ["Cu", 7.18, -1.8, -5.41], ["Cu", 3.53, -7.14, -3.53], ["Cu", 5.36, -5.33, -3.54], ["Cu", 7.16, -3.55, -3.51], ["Cu", 8.92, -1.77, -3.51], ["Cu", 10.7, 0.03, -3.52], ["Cu", 12.53, 1.81, -3.51], ["Cu", 5.34, -7.14, -1.77], ["Cu", 7.14, -5.38, -1.78], ["Cu", 8.95, -3.57, -1.76], ["Cu", 10.75, -1.77, -1.75], ["Cu", 12.52, 0.02, -1.75], ["Cu", 5.36, -8.91, 0.04], ["Cu", 7.15, -7.14, 0.03], ["Cu", 8.92, -5.34, 0.02], ["Cu", 10.72, -3.56, 0.02], ["Cu", 12.52, -1.77, 0.03], ["Cu", 5.36, -10.69, 1.81], ["Cu", 7.16, -8.93, 1.81], ["Cu", 8.94, -7.12, 1.81], ["Cu", 10.72, -5.33, 1.82], ["Cu", 12.52, -3.56, 1.8], ["Cu", 14.3, -1.77, 1.81], ["Cu", 7.17, -10.7, 3.58], ["Cu", 8.98, -8.95, 3.55], ["Cu", 10.73, -7.13, 3.57], ["Cu", 12.53, -5.35, 3.59], ["Cu", 14.31, -3.57, 3.57], ["Cu", 12.5, -7.12, 5.39], ["Cu", 14.31, -5.34, 5.39], ["Cu", 16.09, -3.55, 5.37], ["Cu", 5.37, -12.47, 3.59], ["Cu", 3.56, -3.55, -3.55], ["Cu", 5.37, -1.77, -3.56], ["Cu", 7.15, 0.0, -3.57], ["Cu", 3.56, -5.35, -1.77], ["Cu", 5.34, -3.56, -1.77], ["Cu", 8.91, 0.01, -1.76], ["Cu", 10.71, 1.8, -1.75], ["Cu", 12.52, 3.59, -1.76], ["Cu", 3.56, -7.13, 0.0], ["Cu", 5.38, -5.36, 0.0], ["Cu", 7.14, -3.55, -0.03], ["Cu", 8.92, -1.78, 0.01], ["Cu", 10.69, 0.01, 0.02], ["Cu", 12.51, 1.79, 0.01], ["Cu", 5.35, -7.14, 1.79], ["Cu", 7.15, -5.35, 1.79], ["Cu", 8.92, -3.56, 1.78], ["Cu", 10.72, -1.79, 1.8], ["Cu", 12.51, 0.01, 1.8], ["Cu", 5.37, -8.91, 3.58], ["Cu", 7.17, -7.15, 3.57], ["Cu", 8.93, -5.29, 3.6], ["Cu", 10.75, -3.56, 3.58], ["Cu", 12.52, -1.78, 3.58], ["Cu", 14.3, 0.01, 3.61], ["Cu", 5.36, -10.66, 5.36], ["Cu", 7.18, -8.92, 5.35], ["Cu", 8.95, -7.16, 5.34], ["Cu", 10.75, -5.35, 5.37], ["Cu", 12.55, -3.57, 5.36], ["Cu", 14.3, -1.79, 5.37], ["Cu", 10.72, -7.11, 7.17], ["Cu", 12.52, -5.35, 7.19], ["Cu", 14.31, -3.56, 7.17], ["Cu", 1.79, -3.56, -1.77], ["Cu", 3.55, -1.76, -1.78], ["Cu", 5.37, 0.02, -1.77], ["Cu", 3.56, -3.57, 0.0], ["Cu", 5.35, -1.77, 0.0], ["Cu", 7.13, 0.01, 0.03], ["Cu", 8.92, 1.77, 0.04], ["Cu", 10.73, 3.57, 0.02], ["Cu", 3.56, -5.36, 1.79], ["Cu", 5.32, -3.56, 1.76], ["Cu", 7.14, -1.78, 1.83], ["Cu", 8.91, -0.01, 1.82], ["Cu", 10.73, 1.78, 1.8], ["Cu", 3.57, -7.14, 3.57], ["Cu", 5.35, -5.37, 3.56], ["Cu", 8.95, -1.83, 3.6], ["Cu", 10.73, -0.01, 3.57], ["Cu", 5.37, -7.13, 5.34], ["Cu", 7.17, -5.33, 5.33], ["Cu", 10.76, -1.78, 5.37], ["Cu", 5.37, -8.9, 7.13], ["Cu", 7.17, -7.12, 7.13], ["Cu", 8.95, -5.35, 7.14], ["Cu", 1.78, -1.76, 0.0], ["Cu", 3.57, 0.03, 0.0], ["Cu", 5.35, 1.83, 0.04], ["Cu", 1.77, -3.58, 1.77], ["Cu", 3.56, -1.78, 1.77], ["Cu", 5.35, 0.0, 1.77], ["Cu", 3.53, -3.57, 3.56], ["Cu", 3.56, -5.37, 5.34], ["Cu", 3.58, -7.15, 7.13], ["Cu", 3.6, -8.92, 8.92]]}, "run_times": ["relaxations with the learned potential PET-MAD, and not DFT, 4 runs (208 atoms): 42 to 49 s each on 4 vCPUs (AMD EPYC).", "PBEsol relaxation, in VASP, 4 runs (208 atoms): 903 to 4,601 s each on 32 vCPUs (AMD EPYC, Intel Xeon).", "r²SCAN single point with optical matrix elements, in VASP, 6 runs (208 atoms): 2,275 to 5,860 s each on 32 vCPUs (AMD EPYC, Intel Xeon).", "PBEsol single point with optical matrix elements, in VASP, 6 runs (208 atoms): 2,152 to 4,072 s each on 32 vCPUs (AMD EPYC, Intel Xeon).", "LDA single point with optical matrix elements, in VASP, 6 runs (208 atoms): 2,284 to 4,178 s each on 32 vCPUs (AMD EPYC, Intel Xeon)."]}